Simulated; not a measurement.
{"formula": "Sr2ZnWO6", "space_group": "P2_1/c", "property": "point defect", "of": {"defect": "Sr on Zn's site"}, "method": {"name": "r²SCAN supercell at one k-point, searched from several starting structures in PBEsol, corrected for its size, and set against HSE06's band edges", "program": "VASP 6.6.1, with our DFT code for the band edges and the permittivity, and pydefect 0.10.1 for the correction"}, "notes": ["Charges from +2 to −2 were calculated, in a supercell of 80 atoms whose images lie 11.2 Å apart. There, at one mean-value k-point, away from Γ, VASP relaxed 15 defect structures with PBEsol, and then, with r²SCAN, the best at each charge that the defect held. A relaxation stops, often at its first step in the second functional, once it is predicted to gain under 4 meV more in the first or 8 meV in the second, and that gain is counted. One that runs out of steps may have up to 50 meV left. The size correction (after Kumagai and Oba) uses a static permittivity of 25 to 32 by axis.", "The band edges are HSE06's, by our DFT code, 4.6 eV apart. Aligned by the mean electrostatic potential, HSE06's valence-band top lies 0.88 eV below r²SCAN's, and its conduction-band bottom 0.37 eV above r²SCAN's, whose gap is 3.32 eV with the supercell's settings. These values leave out spin–orbit coupling, which narrows the ground state's gap by 0.10 eV. Unless it is said below, a deep level stays put while those edges move, so its depth changes by that edge's shift.", "An electron that might trap itself beside it wasn't sought. Only the nearest neighbours are listed, so longer bonds may be left out.", "The remaining notes are on the crystal's structure and ground state.", "In a wide-gap oxide of Ti, V, Nb, Ta, Mo or W, the gap in r²SCAN is typically 0 to 15% below the measured edge of absorption, by our tests.", "With spin–orbit coupling a gap in r²SCAN is usually too narrow, so it needn't be nearer the real one than the gap without."], "caution": "Some of these results are doubtful; see the notes after them.", "structure": {"cell": {"a": 5.627, "b": 5.607, "c": 9.713, "beta": 125.35}, "sites": [["Sr", "4e", 0.2524, 0.017, 0.7495], ["Zn", "2a", 0, 0, 0], ["W", "2d", 0.5, 0, 0.5], ["O", "4e", 0.2077, 0.0063, 0.2609], ["O", "4e", 0.2666, 0.7173, 0.0273], ["O", "4e", 0.3125, 0.2373, 0.0279]], "relaxed_in": "r²SCAN", "starting_structure": "a measured one from the Crystallography Open Database"}, "values": {"stable_charges": null, "transition_levels": null, "formation_energy_with_fermi_level_at_valence_band_top_eV": null, "formation_energy_with_fermi_level_in_mid_gap_eV": null}, "ground_state": {"method": "r²SCAN", "program": "our DFT code", "energy_above_hull_meV_per_atom": 0, "magnetic_order": "none"}, "notes_on_the_results": {"notes": ["The perfect crystal gains by a distortion that a defect or a carrier set off in another calculation, so it is probably unstable at 0 K, and these numbers are for the undistorted form.", "The defect's levels aren't settled, since at a charge of +2 the whole cell rearranged. Started from the same rearrangement, the perfect supercell gains nothing that matters in PBEsol, so the rearrangement is the defect's own, and reaches too far for this cell.", "The study goes on without counting those runs of the defect, so none of the numbers below is settled. That leaves no calculated state at a charge of +2, though one there may be stable. It may lie far lower, so any formation energy below may be far too high, and any charge beyond those that were calculated is a guess. As the Fermi level rises through the gap, the defect's charge goes from +1 to 0. (+1/0) lies 0.90 eV above the valence-band top and 3.68 eV below the conduction-band bottom: its hole traps itself on a pair of O that were 2.59 Å apart. That comes from the closed shell's own orbital, counted from the band edge, which avoids the self-interaction that spreads such a carrier. This level moves with that edge, so HSE06's shift is no part of its depth. This study doesn't try the perfect crystal, which may trap a hole as deeply by itself.", "At a charge of 0, it has 6 O at 2.30 Å, where Zn had 6 O at 2.09 Å. At a charge of +1 the defect has the trapped hole. It is shared by two O, which close from 2.59 to 2.22 Å and hold 60% and 27% of its orbital.", "Formation energy, not settled: 1.56 eV with the Fermi level in mid-gap (0.66 eV at the valence-band top and 1.56 eV at the conduction-band bottom), under the conditions of growth that favour the defect most, with chemical potentials, counted from the elements at 0 K, of −5.02 eV for Sr and −2.17 eV for Zn, in equilibrium with solid Sr₃WO₆ from the Materials Project. Under the conditions that favour it least, it costs 0.35 eV more.", "At a charge of +1 the defect can capture an electron from the conduction-band bottom, which frees 3.68 eV. Its luminescence isn't settled, since its levels aren't, so these numbers are only for information. The atoms then move, by 4.5 amu^½ Å in mass-weighted distance, and give 1.48 eV to phonons, so the emission peaks at 2.20 eV. Of that relaxation, 0.36 eV is the correction for the cell's size, mostly for the ions' polarisation beyond it. The motion and its forces are only those within the cell. By the forces that set off that motion, the phonons' mean energy is 55 meV, and so the Huang–Rhys factor is 27. That makes the band 0.67 eV wide at half its height in the cold, and 0.76 eV at 300 K. The two states' parabolas cross 0.82 eV up, which is the classical barrier to capture without light. Any error in HSE06's gap passes into these energies.", "At a charge of +2 at least one starting structure didn't settle, or rearranged the whole cell, and is left out.", "These further numbers aren't settled. A state at a charge of +2 isn't counted, since the whole cell rearranged. If it is counted, then by r²SCAN's own states, at +2 and 0, without the trapped one, (+2/0) lies 0.78 eV above the valence-band top."], "on_the_method": {"known_error": "This sort of defect wasn't checked systematically, but donors' levels deeper than 0.1 eV were 0.4 eV from measured ones on average, and anion vacancies' 0.6 eV; formation energies were 0.5 eV off for Schottky and Frenkel pairs, nearly all in halides, and a like calculation of neutral oxygen vacancies was 0.8 eV off."}}, "run_times": {"this_property": ["Our DFT code, r²SCAN single point (20 atoms, 36 k-points): 8 s on 4 vCPUs (AMD EPYC 9R45).", "Our DFT code, HSE06 single point with band energies (20 atoms, 24 k-points, bands at 6 k-points): 1.9 min on 16 vCPUs (AMD EPYC).", "Our DFT code, r²SCAN single point with band energies (20 atoms, 80 k-points, bands at 4 k-points): 14 s on 4 vCPUs (AMD EPYC).", "Our DFT code, r²SCAN DFPT Γ-point phonons, permittivity and Born charges with their ground state (20 atoms, 36 k-points, further k-points of its own for the field's response): 29 s on 16 vCPUs (AMD EPYC).", "pydefect, finite-size charge corrections, 15 runs: 2 to 3 s each on 4 vCPUs, summing to 34 s.", "Its runs, timed or not, include those on the perfect crystal, and any on an element, but not those behind its hull of competing phases."]}}